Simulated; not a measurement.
{"material": "amorphous Ti₆₉Pb₁₈Si₁₃ oxide", "family": "optical oxide films and glasses", "design": {"base": "Ti", "second": "Si", "second_percent": 13, "third": "Pb", "third_percent": 18, "fourth": null, "fourth_percent": 0}, "nominal_atomic_percent": {"O": 64.54, "Pb": 6.38, "Si": 4.61, "Ti": 24.47}, "method": "One cell of this glass, which learned potentials quenched from the melt and DFT then relaxed. One cell's values scatter about the glass's. Springs kept the hot anions from pairing. So fast a quench leaves more disorder than a real glass has, and the composition may really crystallise or unmix. VASP then calculated the cells in r²SCAN+rVV10 at one k-point, without spin. A cell counts as relaxed if no force is over 0.15 eV/Å. A learned potential proposes how the ions follow a strain or a field, and directions in which it slides are pinned. That can leave one cell's modulus a fifth too high. The moduli are Voigt's averages, an upper bound. Neighbours are counted within 1.32 times the cation's usual distance to its three nearest anions, and their means are over the cations. The mean bond length averages each kind of bond's median. The formation energy is from the elements' crystals and molecules, whose runs had their own cutoff and k-meshes, with no correction. The electrons' responses are plain r²SCAN's. The spectrum is of independent electrons on a finer mesh, with the empty bands raised by HSE06's shift. Tauc's line is fitted where α is 30,000 to 200,000 per cm, and no gap is given where it ends well below the cells' lowest transitions. The index is at 633 nm, from ε∞ in a finite field, with that spectrum's dispersion.", "check_against_measurements": {"summary": "Against measurements on dense films and bulk glasses of oxides and oxynitrides, this method's mean error, and its root-mean-square error in a change, were: density 1% low and 5% (45 cases); Young's modulus 18% low and 21% (29 cases); index 1% high and 3% (34 cases); dielectric constant κ 3% low and 37% (76 cases); Tauc gap 13% low and 23% (31 cases, and 1 with no value). Over amorphous materials of all sorts, they were 1% high and 2% for 50 bond lengths, and 1% high and 13% for 53 coordination numbers. No formation energy or thermal conductivity was compared.", "properties": {"density": {"bar": "met", "least_change_taken_as_resolved": "12%"}, "Young's modulus": {"bar": "missed, with an error in a change of 21% (23% among films), against a bar of 11% and 64% for predicting no change", "least_change_taken_as_resolved": "26%"}, "refractive index": {"bar": "missed, with an error in a change of 4.1% among films, against a bar of 3.5% and 19% for predicting no change", "least_change_taken_as_resolved": "7%"}, "dielectric constant κ": {"bar": "missed, with an error in a change of 37% (45% among films), against a bar of 15% and 90% for predicting no change", "least_change_taken_as_resolved": "57%"}, "Tauc gap": {"bar": "missed, with an error in a change of 23%, against a bar of 9% and 39% for predicting no change", "least_change_taken_as_resolved": "26%"}, "mean bond length": {"bar": "missed, with an error in a change of 2.7% among films, against a bar of 2% and 22% for predicting no change", "least_change_taken_as_resolved": "4%"}, "mean coordination number": {"bar": "missed, with an error in a change of 13% (15% among films), against a bar of 10% and 69% for predicting no change", "least_change_taken_as_resolved": "17%"}}}, "atoms_in_the_cell": {"O": 64, "Pb": 6, "Si": 5, "Ti": 24}, "density_g_per_cm3": 4.728, "youngs_modulus_gpa": 87.531, "mean_coordination": 5.543, "mean_bond_length_angstrom": 2.049, "formation_energy_ev_per_atom": -3.01, "static_dielectric_constant": 24.722, "refractive_index": 2.273, "tauc_gap_ev": 3.986, "bulk_modulus_gpa": 74.482, "shear_modulus_gpa": 33.559, "electronic_dielectric_constant": 4.873, "hse06_gap_between_levels_at_gamma_ev": 4.126, "failures": [], "structure_from_the_learned_potential": {"cubic_cell_side_angstrom": 10.771, "positions_angstrom": {"O": [[8.51, 2.253, 8.499], [9.971, 7.213, 8.845], [4.321, 5.337, 7.66], [6.383, 4.118, 9.929], [9.277, 5.605, 2.405], [2.956, 3.652, 3.185], [3.288, 0.057, 7.617], [9.99, 3.728, 4.148], [3.952, 6.187, 3.202], [7.994, 3.58, 1.604], [7.979, 6.218, 6.191], [6.51, 6.789, 8.486], [6.425, 9.879, 10.384], [3.65, 8.041, 9.037], [5.322, 1.308, 0.77], [2.659, 1.825, 9.31], [10.148, 5.026, 7.724], [4.649, 4.268, 4.965], [7.81, 10.199, 1.936], [9.653, 1.581, 2.345], [8.822, 9.984, 9.007], [6.636, 3.871, 7.212], [1.993, 8.024, 4.428], [7.841, 2.551, 4.219], [1.653, 3.981, 5.583], [0.621, 10.124, 2.106], [0.576, 6.634, 0.347], [5.519, 6.645, 5.663], [4.817, 9.658, 1.716], [9.841, 1.667, 6.11], [2.52, 1.494, 1.507], [0.266, 1.676, 0.218], [6.533, 10.708, 4.448], [2.85, 6.252, 5.877], [7.749, 0.218, 6.631], [9.541, 8.956, 0.73], [0.869, 1.771, 3.875], [5.293, 6.912, 0.826], [1.131, 5.633, 3.263], [5.401, 8.16, 3.669], [3.45, 2.698, 7.003], [2.606, 8.057, 1.415], [5.295, 3.868, 2.405], [8.319, 1.288, 0.041], [7.043, 5.445, 3.78], [1.223, 4.041, 9.718], [1.727, 6.102, 8.513], [1.595, 8.663, 7.583], [3.693, 9.779, 4.516], [0.635, 3.61, 1.787], [1.103, 9.239, 10.054], [3.832, 10.365, 10.212], [9.816, 8.595, 6.827], [0.102, 0.13, 7.936], [4.568, 1.325, 3.378], [9.146, 10.371, 4.354], [8.14, 7.943, 3.326], [4.041, 8.395, 6.569], [9.75, 4.596, 10.696], [10.637, 6.637, 5.308], [10.766, 7.836, 2.793], [7.333, 8.642, 5.742], [5.322, 1.666, 8.5], [3.478, 3.568, 0.494]], "Pb": [[7.643, 5.694, 0.357], [6.023, 8.983, 7.959], [5.941, 2.117, 5.378], [1.676, 10.171, 5.693], [0.576, 3.026, 7.45], [4.156, 5.444, 10.077]], "Si": [[5.133, 10.531, 0.355], [3.728, 1.551, 8.131], [0.76, 7.05, 4.019], [7.801, 10.1, 5.264], [4.267, 4.615, 3.392]], "Ti": [[5.008, 10.339, 3.499], [4.247, 2.392, 1.794], [2.686, 9.573, 9.061], [9.356, 2.533, 0.782], [7.001, 7.144, 4.558], [9.175, 9.209, 2.644], [10.427, 9.062, 8.451], [0.894, 8.47, 1.022], [9.142, 0.746, 7.734], [4.354, 7.689, 2.006], [8.261, 4.232, 3.292], [3.4, 4.46, 6.279], [2.757, 7.165, 7.563], [6.248, 5.728, 7.121], [0.085, 5.588, 9.39], [3.902, 7.726, 4.96], [0.043, 5.352, 1.603], [9.585, 1.876, 4.343], [6.741, 2.885, 8.726], [1.189, 3.679, 3.82], [0.784, 1.109, 2.029], [9.631, 6.683, 6.827], [1.923, 2.717, 10.702], [8.202, 10.225, 0.153]]}}, "structure_relaxed_by_dft": {"cubic_cell_side_angstrom": 10.769, "positions_angstrom": {"O": [[8.517, 2.267, 8.524], [9.963, 7.216, 8.833], [4.326, 5.349, 7.668], [6.379, 4.123, 9.918], [9.283, 5.601, 2.39], [2.971, 3.649, 3.178], [3.28, 0.055, 7.622], [10.002, 3.723, 4.12], [3.957, 6.192, 3.22], [7.992, 3.58, 1.597], [7.982, 6.221, 6.207], [6.511, 6.797, 8.503], [6.411, 9.855, 10.386], [3.639, 8.04, 9.049], [5.326, 1.3, 0.783], [2.645, 1.829, 9.314], [10.124, 5.018, 7.731], [4.643, 4.274, 4.984], [7.811, 10.217, 1.939], [9.649, 1.593, 2.33], [8.812, 9.982, 8.992], [6.639, 3.873, 7.205], [1.997, 8.006, 4.422], [7.851, 2.552, 4.213], [1.66, 3.981, 5.572], [0.588, 10.122, 2.065], [0.561, 6.63, 0.348], [5.524, 6.659, 5.675], [4.825, 9.646, 1.723], [9.842, 1.688, 6.113], [2.527, 1.497, 1.524], [0.265, 1.689, 0.214], [6.521, 10.698, 4.462], [2.861, 6.252, 5.881], [7.753, 0.232, 6.636], [9.505, 8.916, 0.731], [0.86, 1.76, 3.867], [5.32, 6.891, 0.853], [1.133, 5.621, 3.25], [5.408, 8.161, 3.677], [3.465, 2.702, 7.012], [2.616, 8.045, 1.411], [5.312, 3.868, 2.424], [8.307, 1.252, 0.04], [7.059, 5.452, 3.801], [1.264, 4.087, 9.747], [1.699, 6.1, 8.467], [1.595, 8.663, 7.592], [3.677, 9.77, 4.507], [0.689, 3.593, 1.787], [1.086, 9.235, 10.061], [3.819, 10.366, 10.218], [9.827, 8.599, 6.806], [0.103, 0.126, 7.924], [4.567, 1.333, 3.402], [9.142, 10.396, 4.352], [8.138, 7.964, 3.328], [4.029, 8.406, 6.576], [9.763, 4.56, 10.687], [10.617, 6.628, 5.288], [10.769, 7.843, 2.792], [7.35, 8.64, 5.751], [5.321, 1.658, 8.514], [3.508, 3.549, 0.489]], "Pb": [[7.635, 5.727, 0.326], [6.018, 9.006, 7.951], [5.926, 2.136, 5.367], [1.66, 10.183, 5.696], [0.569, 3.02, 7.431], [4.134, 5.442, 10.072]], "Si": [[5.123, 10.524, 0.362], [3.726, 1.548, 8.142], [0.757, 7.036, 4.008], [7.804, 10.105, 5.269], [4.275, 4.619, 3.405]], "Ti": [[4.999, 10.345, 3.505], [4.255, 2.394, 1.808], [2.669, 9.573, 9.068], [9.333, 2.521, 0.753], [6.995, 7.159, 4.556], [9.183, 9.217, 2.631], [10.409, 9.058, 8.44], [0.906, 8.452, 1.016], [9.139, 0.755, 7.745], [4.369, 7.683, 2.016], [8.263, 4.227, 3.285], [3.391, 4.462, 6.296], [2.771, 7.17, 7.562], [6.251, 5.734, 7.131], [0.088, 5.587, 9.376], [3.895, 7.73, 4.962], [0.043, 5.318, 1.578], [9.589, 1.862, 4.331], [6.739, 2.887, 8.72], [1.191, 3.673, 3.807], [0.783, 1.111, 2.011], [9.634, 6.68, 6.825], [1.928, 2.733, 10.714], [8.191, 10.19, 0.15]]}}, "run_times": ["melt and quench on the learned potential PET-MAD-S 1.6 (with VASP's single points, to correct its pressure), 6 runs (99 to 101 atoms): 6,029 to 6,378 s each on 4 vCPUs (AMD EPYC).", "r²SCAN+rVV10 relaxation in VASP, 6 runs (99 to 101 atoms): 450 to 2,088 s each on 16 vCPUs (AMD EPYC, Intel Xeon).", "r²SCAN response to a field in VASP, 4 runs (99 to 101 atoms): 1,035 to 2,300 s each on 16 vCPUs (AMD EPYC, Intel Xeon).", "r²SCAN response to a field in VASP (again, by damped steps, as the Born charges had missed their sum rule), 3 runs (99 to 101 atoms): 1,893 to 3,087 s each on 16 vCPUs (AMD EPYC, Intel Xeon).", "r²SCAN+rVV10 force constants in VASP, 4 runs (99 to 101 atoms): 722 to 1,254 s each on 16 vCPUs (AMD EPYC).", "r²SCAN+rVV10 elastic constants in VASP, 6 runs (99 to 101 atoms): 1,809 to 3,287 s each on 16 vCPUs (AMD EPYC).", "HSE06 levels in VASP, 4 runs (99 to 101 atoms): 219 to 478 s each on 16 vCPUs (AMD EPYC).", "r²SCAN optical spectrum in VASP, 4 runs (99 to 101 atoms): 820 to 1,565 s each on 16 vCPUs (AMD EPYC)."]}